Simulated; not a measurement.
{"formula": "Co3Al2Si3O12", "space_group": "Ia-3d", "property": "relaxed structure and ground state", "method": {"name": "r²SCAN", "program": "dft", "in_general": "The crystal is relaxed with density functional theory in a plane-wave PAW code, using r²SCAN, a meta-GGA functional, with spin. DFT starts from a learned potential's guess (PET-MAD or PET-OMat) where that lies near the starting structure, and from the starting structure too where the guess goes far. A few collinear magnetic orders are tried wherever a moment survives, and the relaxation keeps the starting symmetry unless such an order lowers it. All this is at 0 K, for perfectly ordered crystals, without zero-point energy, spin–orbit coupling, a Hubbard U or long-range dispersion forces."}, "values": {"volume_Å3_per_atom": 9.35, "density_g_per_cm3": 4.5, "formation_energy_eV_per_atom": -2.512, "cohesive_energy_eV_per_atom": 5.98, "band_gap_eV": 2.3, "least_direct_gap_eV": 2.3, "magnetic_order": "antiferromagnetic", "net_spin_moment_μB_per_formula_unit": 0.0, "largest_atomic_spin_moment_μB": 2.64}, "structure": {"cell": {"a": 11.437}, "sites": [["Co", "24c", 0.125, 0, 0.25], ["Al", "16a", 0, 0, 0], ["Si", "24d", 0.375, 0, 0.25], ["O", "96h", 0.0338, 0.0518, 0.6528]], "relaxed_in": "r²SCAN", "starting_structure": "a measured one from the Crystallography Open Database", "before_relaxation": {"space_group": "Ia-3d", "cell": {"a": 11.46}, "sites": [["Co", "24c", 0.125, 0, 0.25], ["Al", "16a", 0, 0, 0], ["Si", "24d", 0.375, 0, 0.25], ["O", "96h", 0.0336, 0.0512, 0.6529]]}}, "measured": ["Measured at an unlisted temperature: a = 11.460 Å (Ross et al., American Mineralogist 81, 61, 1996; COD 9001715). The relaxed volume is 0.6% smaller. In the measured cell, the relaxed fractional coordinates put every atom within 0.01 Å of its measured place."], "notes_on_the_results": {"notes": ["Relaxed Co₃Al₂Si₃O₁₂: space group Ia-3d, 80 atoms in the primitive cell, 9.35 Å³ per atom, 4.50 g/cm³", "Neighbours: Co has 8 O (4 at 2.21 and 4 at 2.32 Å). Al has 6 O at 1.89 Å [AlO₆ octahedron]. Si has 4 O at 1.64 Å [SiO₄ tetrahedron, angles 101 to 114°]. O has 1 Si at 1.64 Å, 1 Al at 1.89 Å (Si–O–Al 130°) and 2 Co at 2.21 and 2.32 Å. The shortest Co–Si distance is 2.86 Å, Co–Al 3.20 Å, Al–Si 3.20 Å, Co–Co 3.50 Å and Si–Si 3.50 Å.", "Formation energy: −2.512 eV per atom, from ferromagnetic fcc Co (space group Fm-3m, lower in r²SCAN than its usual form), fcc Al (space group Fm-3m), Si (space group Fd-3m) and O₂ molecules.", "Magnetism: antiferromagnetic, with no net moment. Spins are parallel out to 3.50 Å, and opposed in all of the Co–Co pairs at 5.35 Å and in all at 5.72 Å. The moments within atomic spheres, whose radii are about 0.4 of each atom's shortest bond and so grow with it, are Co ±2.64, O ±0.05 μB.", "This is the lowest state found from 22 collinear starts. On the structure relaxed from parallel spins, rougher runs with fewer k-points give the states these energies in meV per Co, by the share of Co–Co pairs that are opposed: this order (none at 3.50 Å, all at 5.35 Å and half at 6.39 Å), −2.4; parallel, 0; 1/4 at 3.50 Å, half at 5.35 Å and half at 6.39 Å, +0.1; 1/3 at 3.50 Å, 2/3 at 5.35 Å and half at 6.39 Å, +0.1. With the full k-points, and relaxed only where that promised a gain, this state lies 2.4 meV per Co below parallel spins. Relaxing this order promised next to no gain, so its structure is the one to which the parallel start relaxed. The list leaves out further states, from +0.2 up.", "Band gap (r²SCAN): 2.30 eV, direct, at H."]}, "run_times": {"this_calculation": ["The learned potential PET-OMat, first guess at the structure, which DFT may not use (80 atoms): 12 s on 4 vCPUs (Intel Xeon).", "r²SCAN single point, 23 runs (spin-polarised): from 8 s (80 atoms, 2×2×2 k-mesh, light settings) to 92 s (80 atoms, 4×4×4 k-mesh) on 16 vCPUs, summing to 8.1 min.", "r²SCAN single point, 3 runs (80 atoms, 2×2×2 k-mesh, light settings): from 14 s to 24 s (spin-polarised) on 4 vCPUs (AMD EPYC), summing to 61 s.", "r²SCAN relaxation (80 atoms, 3×3×3 k-mesh, spin-polarised, 6 steps): 28 s on 16 vCPUs (AMD EPYC).", "r²SCAN single point with band energies, 3 runs (80 atoms, 4×4×4 k-mesh, spin-polarised): from 56 s (bands at 11 k-points) to 1.8 min (bands at 23 k-points) on 16 vCPUs, summing to 4.3 min.", "Together these used 3.5 vCPU-hours."]}}